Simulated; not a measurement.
{"formula": "Ni4PdPt3", "space_group": "P4mm", "property": "magnetic moments under pressure", "method": {"name": "r²SCAN, from cells of slightly less and more volume with the shape and atoms relaxed, at 0 K", "program": "dft", "known_error": "In our tests of r²SCAN on three strongly magnetic metals, the net moment's fall with pressure was within 12% of the measured one in two of them, but three times too small in YFe₂, and in 29 crystals whose d ln m/d ln V was 1 or more, another meta-GGA found no magnetic order in half, and typically differed by a factor of two in the rest."}, "notes": ["The values leave out spin–orbit coupling.", "The remaining notes are on the crystal's structure and ground state.", "r²SCAN can give a metal moments that are too large, or that the real one lacks, and can choose the wrong order."], "structure": {"cell": {"a": 2.707, "c": 14.228}, "sites": [["Ni", "1a", 0, 0, 0], ["Ni", "1a", 0, 0, 0.2519], ["Ni", "1a", 0, 0, 0.5039], ["Ni", "1b", 0.5, 0.5, 0.6069], ["Pd", "1a", 0, 0, 0.7307], ["Pt", "1b", 0.5, 0.5, 0.1259], ["Pt", "1b", 0.5, 0.5, 0.3775], ["Pt", "1b", 0.5, 0.5, 0.8767]], "relaxed_in": "r²SCAN", "starting_structure": "a calculated one, made by putting other elements into a structure from the Materials Project or the Crystallography Open Database and relaxing it with the learned potential PET-OMat"}, "values": {"log_moment_slope_with_log_volume": 0.77, "hydrostatic_bulk_modulus_GPa": 223}, "ground_state": {"method": "r²SCAN", "program": "dft", "energy_above_hull_meV_per_atom": 24, "magnetic_order": "ferromagnetic"}, "notes_on_the_results": {"notes": ["With 2% less and more volume (steps of 0.02 in ln V), and the shape and atoms relaxed, in the same magnetic order, the pressure changes by +4.69 and −4.22 GPa, which is a bulk modulus of 223 GPa. Each 1% of volume changes a by 0.29% and c by 0.43%.", "The integral of the spin density's size, which is 0.69 μB per atom, changes by −1.59% when squeezed and by +1.50% when stretched, so d ln m/d ln V is 0.77. The net moment changes by −0.064 and +0.059 μB per formula unit."]}, "run_times": {"this_property": ["r²SCAN relaxation in a fixed cell, 7 runs (8 atoms, 900 k-points, spin-polarised): from 34 s (2 steps) to 1.7 min (4 steps) on 16 vCPUs (Intel Xeon), summing to 6.6 min."]}}